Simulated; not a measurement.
{"formula": "GeVTe6", "space_group": "C2/m", "property": "surface energy and band edges", "of": {"face": "(2 0 1)", "termination": "half a plane of Te, with Te at 0.16 Å, Te at 0.78 Å, half a plane of Te at 2.40 Å and V at 2.50 Å beneath it as cut"}, "method": {"name": "r²SCAN+rVV10 on a slab, with HSE06 for the band edges that are marked so", "program": "dft", "known_error": "Magnets with a gap are untested, and on ten faces of other crystals ionisation energies were on average 0.8 eV too low in r²SCAN and 0.4 eV off in HSE06, and up to 1.7 and 1.1 too low."}, "notes": ["The slab was started in the crystal's magnetic order, and no other was tried at the face.", "Layers, chains or molecules can stay where the learned potential left them, with forces under the limit, so the outer atoms' moves are unsure.", "The moments are sizes, for each element's outermost atoms, however deep those lie. Each is within a sphere whose radius is about 0.4 of its atom's shortest bond, so a change in that bond at the face changes the value by that alone.", "The cut isn't flat, but goes round some atoms.", "The cut breaks no bond between nearest neighbours.", "The slab's atoms weren't shaken in DFT, so any distortion that orders the orbitals at the face may have been missed. In our tests with a U on six faces whose ions have a choice of orbitals, shaking lowered two surface energies, by 12 and 23%.", "The slab is bare and stoichiometric. A learned potential (PET-OMat) chose its cut and starting positions, from which r²SCAN+rVV10 relaxed it, with its middle held. A reconstruction may have been missed.", "The values leave out spin–orbit coupling.", "The remaining notes are on the crystal's structure and ground state.", "r²SCAN+rVV10 can choose the wrong magnetic order, or give one to a crystal that really has none."], "caution": "The crystal's structure or ground state is in some doubt; see the notes after the results.", "values": {"surface_energy_J_per_m2": 0.23, "ionisation_energy_eV": 4.74, "electron_affinity_eV": 4.52, "ionisation_energy_hse06_eV": 4.8, "electron_affinity_hse06_eV": 4.42, "gap_at_face_eV": 0.22, "tensile_surface_stress_averaged_over_directions_N_per_m": 0.1, "outer_atoms_move_out_from_slab_middle_A": {"Te": -0.06}, "moment_within_spheres_of_topmost_atoms_μB": {"V": 1.41}, "their_moment_within_spheres_in_the_crystal_μB": {"V": 1.42}}, "structure": {"cell": {"a": 14.208, "b": 3.934, "c": 17.427, "beta": 105.24}, "sites": [["Ge", "4i", 0.221, 0, 0.4054], ["V", "4i", 0.2339, 0, 0.2602], ["Te", "4i", 0.0917, 0, 0.1165], ["Te", "4i", 0.1285, 0, 0.6526], ["Te", "4i", 0.1809, 0, 0.8159], ["Te", "4i", 0.3449, 0, 0.9828], ["Te", "4i", 0.3755, 0, 0.5379], ["Te", "4i", 0.4103, 0, 0.7457]], "relaxed_in": "r²SCAN+rVV10", "starting_structure": "a calculated one from the Open Quantum Materials Database", "slab": {"atoms": 48, "thickness_A": 17.5, "surface_cell": {"a": 3.93, "b": 20.57, "gamma": 84.5}}}, "ground_state": {"method": "r²SCAN+rVV10", "program": "dft", "energy_above_hull_meV_per_atom": 30, "magnetic_order": "antiferromagnetic"}, "notes_on_the_results": {"notes": ["The remaining notes are on the crystal's structure and ground state.", "In rougher runs, whose k-points may differ, another magnetic order lies only 2.2 meV per V above the one that is given, and has a gap in r²SCAN+rVV10 that is about 0.3 eV narrower.", "Calculated moments can open a gap as narrow as this crystal's in one that is really a metal, as r²SCAN's do in TaSe₂, though a real gap may also be wider."]}, "run_times": {"this_property": ["The learned potential PET-OMat, first guess at the structure, which DFT may not use (16 atoms): 10 s on 4 vCPUs (Intel Xeon).", "The learned potential PET-OMat, screening and relaxations of candidate slabs, 3 runs (at most 96 atoms): from 73 s (1 face) to 7.0 min (15 faces) on 16 vCPUs (AMD EPYC), summing to 9.9 min.", "r²SCAN+rVV10 relaxation in a fixed cell, 6 runs (12 k-points, spin-polarised, cell with vacuum): from 2.2 min (32 atoms, 7 steps) to 11 min (48 atoms, 8 steps) on 16 vCPUs (Intel Xeon), summing to 31 min.", "r²SCAN+rVV10 single point, 12 runs (spin-polarised): from 28 s (32 atoms, 5 k-points, cell with vacuum) to 5.7 min (48 atoms, 16 k-points, cell with vacuum) on 16 vCPUs, summing to 28 min.", "r²SCAN+rVV10 single point with band energies, 5 runs (spin-polarised): from 20 s (16 atoms, 24 k-points, bands at 1 k-point) to 9.7 min (48 atoms, 16 k-points, bands at 24 k-points, cell with vacuum) on 16 vCPUs (Intel Xeon), summing to 24 min.", "HSE06 single point with band energies (16 atoms, 24 k-points, bands at 9 k-points, spin-polarised): 4.6 min on 16 vCPUs (Intel Xeon).", "PBEsol+U single point, 5 runs (16 atoms, 12 k-points, spin-polarised): 19 to 34 s each on 4 vCPUs (AMD EPYC), summing to 2.0 min.", "PBEsol+U search for the lowest filling of the orbitals (16 atoms, 12 k-points, spin-polarised, light settings): 31 s on 4 vCPUs (AMD EPYC).", "HSE06 single point (16 atoms, 24 k-points, spin-polarised): 14 min on 16 vCPUs (AMD EPYC).", "HSE06 single point with band energies (16 atoms, 24 k-points, bands at 5 k-points, spin-polarised): 3.3 min on 16 vCPUs (AMD EPYC).", "HSE06 single point, 3 runs (32 atoms, 5 k-points, spin-polarised, cell with vacuum): 6.0 to 7.7 min each on 16 vCPUs (Intel Xeon), summing to 21 min.", "Together these used 36 vCPU-hours.", "These runs were for 3 cuts of its faces together."]}}